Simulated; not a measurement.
{"formula": "C13H12F3NO2", "space_group": "P2_1", "property": "spin–orbit splittings at the band edges", "method": {"name": "r²SCAN with spin–orbit coupling", "program": "dft", "known_error": "In our tests on 11 semiconductors with no atom heavier than tellurium, r²SCAN's split-off energies were typically 5% under the measured ones (in Carrier and Wei, arXiv:cond-mat/0403409), while its gaps are usually too narrow, and its spin splittings have had only one test against measurement (Sakano et al., arXiv:1205.3005)."}, "notes": ["The bands, and so the gap, were made self-consistent with spin–orbit coupling, with no atom moved.", "Coordinates of k are in the reciprocal axes of the conventional cell.", "The remaining notes are on the crystal's structure and ground state.", "In a crystal of molecules, the gap in r²SCAN+rVV10 was typically 35 to 45% narrower than by G₀W₀ in our tests."], "values": {"r²SCAN_gap_without_the_coupling_eV": 3.58, "r²SCAN_gap_with_the_coupling_eV": 3.58, "valence_top_at": "Γ", "conduction_bottom_at": "near k = (0, 0.42, 0.17)", "valence_spin_splitting_meV": 0, "valence_spin_splitting_coefficient_α_eV_Å": "under 0.05", "conduction_spin_splitting_meV": 0}, "structure": {"cell": {"a": 7.989, "b": 5.316, "c": 13.57, "beta": 90.45}, "sites": [["C", "2a", 0.0302, 0, 0.1447], ["C", "2a", 0.149, 0.9932, 0.3184], ["C", "2a", 0.1844, 0.0714, 0.5352], ["C", "2a", 0.1829, 0.0323, 0.2083], ["C", "2a", 0.2137, 0.0911, 0.636], ["C", "2a", 0.227, 0.2235, 0.3639], ["C", "2a", 0.2482, 0.2523, 0.4706], ["C", "2a", 0.2531, 0.303, 0.2021], ["C", "2a", 0.3059, 0.2921, 0.6733], ["C", "2a", 0.3402, 0.455, 0.5089], ["C", "2a", 0.3677, 0.4748, 0.6095], ["C", "2a", 0.3804, 0.0627, 0.9274], ["C", "2a", 0.4241, 0.3111, 0.1535], ["H", "2a", 0.0152, 0.9854, 0.3352], ["H", "2a", 0.1132, 0.9134, 0.5066], ["H", "2a", 0.1648, 0.949, 0.6854], ["H", "2a", 0.1696, 0.4322, 0.1627], ["H", "2a", 0.2044, 0.8181, 0.3453], ["H", "2a", 0.2767, 0.8985, 0.1825], ["H", "2a", 0.2867, 0.0027, 0.874], ["H", "2a", 0.3303, 0.3104, 0.7515], ["H", "2a", 0.3673, 0.2616, 0.944], ["H", "2a", 0.3706, 0.947, 0.9933], ["H", "2a", 0.3919, 0.5926, 0.4586], ["H", "2a", 0.4379, 0.6325, 0.639], ["O", "2a", 0.4541, 0.5354, 0.1136], ["O", "2a", 0.4775, 0.6384, 0.8459], ["N", "2a", 0.2777, 0.3917, 0.3031], ["F", "2a", 0.0314, 0.2635, 0.8499], ["F", "2a", 0.0621, 0.0455, 0.0488], ["F", "2a", 0.0953, 0.6562, 0.8295]], "relaxed_in": "r²SCAN+rVV10", "starting_structure": "a measured one from the Crystallography Open Database"}, "ground_state": {"method": "r²SCAN+rVV10", "program": "dft", "energy_above_hull_meV_per_atom": 261, "magnetic_order": "none"}, "notes_on_the_results": {"notes": ["Without the coupling, neither edge is a threefold level that lies clear of the other bands, so no split-off energy is given.", "Spins at the valence edge: the band's two branches lie within 1 meV of each other. Near Γ they have no splitting that is linear in k, or one with a coefficient under 0.05 eV Å.", "Spins at the conduction edge: the band's two branches lie within 1 meV of each other. The edge lies 0.125 Å⁻¹ from the zone-boundary point k = (0, 0.5, 0), where time reversal makes them meet, and 35 meV lower than the band there. That is more than the splitting, so the edge has been moved by something else, and no linear coefficient describes it.", "The remaining notes are on the crystal's structure and ground state.", "Its volume ends 6% smaller than in the measured structure from which it began. The calculation leaves out thermal and zero-point expansion."]}, "run_times": {"this_property": ["r²SCAN single point, 2 runs (62 atoms): 9 s (18 k-points) and 23 s (72 k-points) on 16 vCPUs.", "r²SCAN single point with band energies, 2 runs (62 atoms, 18 k-points): 15 s (bands at 21 k-points) and 29 s (bands at 50 k-points) on 16 vCPUs.", "r²SCAN+SOC single point with band energies (62 atoms, 18 k-points, with a search for the band edges over many further k-points): 1.8 min on 16 vCPUs (AMD EPYC).", "Together these used 48 vCPU-minutes."]}}